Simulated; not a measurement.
{"formula": "SrYAgTe2Se", "space_group": "Cmcm", "property": "Seebeck coefficient against doping and temperature", "of": {"carriers": "electrons"}, "method": {"name": "Boltzmann equation at a constant relaxation time, on HSE06's bands with spin–orbit coupling, as our own script fitted them to its levels and r²SCAN's", "program": "The DFT code and BoltzTraP2 26.3.1", "known_error": "In our only tests with gaps over 1 eV in r²SCAN, on three oxides and TiCoSb, whose gaps reach 2.2 eV, it fell short of all 14 measured coefficients, typically by a third. Our checks add no k-points between the lines that a note describes, so a value can occasionally be off by several times what they show, above all where many bands cross near an edge, as in a supercell."}, "notes": ["Each mass is that of one parabolic band with as many electrons and the same conductivity or Seebeck coefficient.", "The values without an axis are for grains of all orientations side by side.", "While one sign of carrier conducts, the coefficient depends on how the relaxation time changes with energy, and not on its length. The second set of values has scattering in proportion to the density of states, which in doped crystals missed measurements by more, nearly always falling short, and sometimes had the wrong sign.", "The highest power factor is sought among the dopings of 10¹⁷ to 10²¹ per cm³ that give the coefficient the carriers' own sign, and leave the Fermi level within 0.5 eV of the gap.", "Doping only moves the Fermi level in the static crystal's bands, which is crude at 10²¹ per cm³. Phonon drag and polarons are left out, and whether the crystal can be so doped or so heated isn't calculated.", "The remaining notes are on the crystal's structure and ground state.", "r²SCAN+rVV10 puts Cu's and Ag's filled d levels too high, so such a compound's gap is typically 0.6 to 1.1 eV too narrow, and can close.", "With spin–orbit coupling a gap in r²SCAN+rVV10 is usually too narrow, so it needn't be nearer the real one than the gap without."], "values": {"net_doping_per_cm3": [1e+18, 1e+19, 1e+20, 1e+21], "seebeck_coefficient_microvolt_per_K": {"300 K": [-422, -230, -82, -27], "600 K": [-519, -323, -148, -50], "900 K": [-579, -382, -198, -69]}, "seebeck_coefficient_with_scattering_by_density_of_states_microvolt_per_K": {"300 K": [-372, -183, -48, -10], "600 K": [-461, -266, -95, -19], "900 K": [-513, -317, -134, -29]}, "seebeck_coefficient_by_axis_microvolt_per_K": {"a": {"300 K": [-424, -233, -85, -33], "600 K": [-525, -330, -156, -59], "900 K": [-591, -394, -210, -79]}, "b": {"300 K": [-421, -229, -79, -10], "600 K": [-513, -317, -139, -22], "900 K": [-565, -368, -180, -35]}, "c": {"300 K": [-415, -223, -74, -19], "600 K": [-505, -309, -133, -35], "900 K": [-560, -363, -178, -52]}}, "conductivity_over_relaxation_time_1e18_per_ohm_m_s": {"300 K": [0.053, 0.53, 5.0, 38], "600 K": [0.05, 0.5, 4.8, 37], "900 K": [0.048, 0.47, 4.6, 36]}, "conductivity_over_relaxation_time_by_axis_1e18_per_ohm_m_s": {"a": {"300 K": [0.086, 0.86, 8.4, 81], "600 K": [0.085, 0.85, 8.4, 80], "900 K": [0.084, 0.84, 8.3, 78]}, "b": {"300 K": [0.044, 0.43, 4.0, 20], "600 K": [0.041, 0.4, 3.8, 20], "900 K": [0.037, 0.36, 3.4, 18]}, "c": {"300 K": [0.029, 0.29, 2.5, 13], "600 K": [0.025, 0.25, 2.2, 13], "900 K": [0.022, 0.22, 2.0, 12]}}, "undoped_seebeck_coefficient_microvolt_per_K": {"600 K": 13, "900 K": -17}, "undoped_seebeck_coefficient_with_scattering_by_density_of_states_microvolt_per_K": {"600 K": -48, "900 K": -121}, "undoped_seebeck_coefficient_by_axis_microvolt_per_K": {"a": {"600 K": -91, "900 K": -124}, "b": {"600 K": 234, "900 K": 193}, "c": {"600 K": -83, "900 K": -84}}, "undoped_conductivity_over_relaxation_time_1e18_per_ohm_m_s": {"600 K": 5.8e-06, "900 K": 0.00093}, "undoped_conductivity_over_relaxation_time_by_axis_1e18_per_ohm_m_s": {"a": {"600 K": 9.1e-06, "900 K": 0.0015}, "b": {"600 K": 5.5e-06, "900 K": 0.00089}, "c": {"600 K": 2.7e-06, "900 K": 0.00041}}, "undoped_carriers_of_each_sign_per_cm3": {"600 K": 57000000000000.0, "900 K": 1e+16}, "fermi_level_above_the_conduction_band_bottom_eV": {"300 K": [-0.06, 0.01, 0.13, 0.46], "600 K": [-0.18, -0.05, 0.11, 0.46], "900 K": [-0.32, -0.14, 0.07, 0.45]}, "conductivity_mass_in_electron_masses": {"300 K": [0.53, 0.54, 0.57, 0.74], "600 K": [0.56, 0.56, 0.59, 0.76], "900 K": [0.59, 0.6, 0.62, 0.78]}, "seebeck_mass_in_electron_masses": {"300 K": [0.57, 0.58, 0.61, 0.9], "600 K": [0.61, 0.61, 0.64, 0.84], "900 K": [0.65, 0.65, 0.68, 0.78]}, "highest_power_factor_over_relaxation_time_1e10_W_per_m_K2_s": {"300 K": 3.5, "600 K": 11, "900 K": 21}, "doping_at_that_power_factor_per_cm3": {"300 K": 4e+19, "600 K": 2e+20, "900 K": 4e+20}, "seebeck_coefficient_at_that_power_factor_microvolt_per_K": {"300 K": -129, "600 K": -106, "900 K": -117}, "gap_of_these_bands_eV": 1.37}, "structure": {"cell": {"a": 4.375, "b": 14.471, "c": 10.811}, "sites": [["Ag", "4c", 0, 0.4767, 0.25], ["Sr", "4c", 0, 0.7384, 0.25], ["Y", "4a", 0, 0, 0], ["Te", "8f", 0, 0.3539, 0.0546], ["Se", "4c", 0, 0.0815, 0.25]], "relaxed_in": "r²SCAN+rVV10", "starting_structure": "a calculated one from the Open Quantum Materials Database"}, "ground_state": {"method": "r²SCAN+rVV10", "program": "dft", "energy_above_hull_meV_per_atom": 27, "magnetic_order": "none"}, "notes_on_the_results": {"notes": ["The bands are r²SCAN's, corrected by a fit to HSE06's own levels at 36 k-points. Near the edges the fit misses a point that is left out of it by about 2 meV, on average.", "The bands have a gap of 1.37 eV, against a gap of 1.06 eV in r²SCAN with spin–orbit coupling.", "Within 0.3 eV of their bottom, the conduction bands have minima at the zone-boundary point k = (0, 1, 0) (one valley). Here k is in the reciprocal axes of the conventional cell. Valleys with a barrier of under 15 meV between them count as one. Where two bands cross, the interpolation can make the crossing look like a valley.", "The sums count the calculated bands' states within 1.2 eV of the band edges, with BoltzTraP2's limit on the Fermi function's argument (fd._FD_XMAX) set to 60. For the second set, our script finds the mean squared velocity at each energy in bins of 0.005 meV, on up to eight randomly shifted k-meshes.", "BoltzTraP2 interpolated the bands from 326 k-points that symmetry leaves distinct, and misses further points near the edges by about 1 meV. The crystal's lattice planes lie up to 10.8 Å apart, so each k-point near a band edge was put on a line of 12 across the zone, at right angles to those planes. As a check, the sums were repeated with lines of half as many, and with a Fourier series that is smoother from one line to the next, each time with other random shifts. That changes the given tables of Seebeck coefficients and conductivities by 4% or less, with a coefficient's size taken as at least 86 μV/K and at most 500.", "The undoped values hang on the gap, and the coefficient above all on the assumption that electrons and holes have the same relaxation time. At 600 K the two sets disagree even in its sign, so the bands alone don't settle it. At 600 and 900 K they hold only for a perfect crystal, since a real one's defects can outnumber so few carriers. At 300 K so few carriers cross the gap that they aren't given."]}, "run_times": {"this_property": ["r²SCAN single point, 2 runs (12 atoms): 15 s (48 k-points) and 19 s (120 k-points) on 4 vCPUs (AMD EPYC).", "r²SCAN single point with band energies (12 atoms, 48 k-points, bands at 52 k-points): 8 s on 16 vCPUs (AMD EPYC).", "r²SCAN single point with band energies (12 atoms, 48 k-points, bands at 8 k-points): 14 s on 4 vCPUs (AMD EPYC).", "r²SCAN+SOC single point with band energies, 5 runs (12 atoms, 48 k-points): from 21 s (bands at 15 k-points) to 76 s (bands at 74 k-points) on 16 vCPUs, summing to 3.6 min.", "Gaussian-process model of a hybrid's correction to the bands, 3 runs: 1 to 2 s each on 4 vCPUs (AMD EPYC), summing to 4 s.", "HSE06+SOC single point with band energies, 3 runs (12 atoms, 12 k-points, light settings): from 50 s to 1.9 min (both of those: bands at 9 k-points) on 32 vCPUs (Intel Xeon), summing to 3.8 min.", "r²SCAN+SOC single point with band energies, 3 runs (12 atoms, 48 k-points): from 45 s (bands at 65 k-points) to 71 s (bands at 66 k-points) on 16 vCPUs (Intel Xeon), summing to 2.8 min.", "BoltzTraP2, band interpolation and Boltzmann transport, 3 runs (12 atoms, 9 bands): from 10 s to 11 s (both of those: 326 irreducible k-points) on 4 vCPUs (AMD EPYC), summing to 32 s.", "BoltzTraP2, band interpolation and search for valleys (12 atoms, 9 bands, 136 irreducible k-points): 3 s on 4 vCPUs (AMD EPYC).", "Together these used 3.9 vCPU-hours."]}}